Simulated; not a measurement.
{"formula": "CaGd2B10O19", "space_group": "C2", "property": "electric field gradients and quadrupole couplings", "method": {"name": "r²SCAN", "program": "dft", "known_error": "In our tests on 74 crystals, none a known magnet or with a U, 83 quadrupole couplings lay typically 10% from the measured ones, but small ones can be far off, and in four salts with nearly degenerate d orbitals Fe's Mössbauer splittings were mostly 1.6 to 3 times too large."}, "notes": ["The gradients are for atoms at rest. Vzz is the tensor's principal value of largest size. A coupling is the size of eQVzz/h, for the isotope's tabulated quadrupole moment Q (Stone, IAEA, INDC(NDS)-0833, 2021). A site's number counts its element's sites in the structure's order.", "Spin–orbit coupling is left out, which can move the gradients at and beside Gd. In our tests it moved some heavy elements' by next to nothing, and Bi's in Bi₂Se₃ by over half.", "The gradient at Gd is less sure than the known error says: in our tests on three metals, Gd's was 0.4 to 1.6 times the measured one.", "The gradients are those of the magnetic state, whose order, uneven filling of the orbitals or slight distortion can give a site a gradient or an asymmetry that the structure's symmetry forbids. Where it makes a site's atoms differ, the largest is given. An NQR line leaves out the hyperfine field of that order, which would split it.", "The remaining notes are on the crystal's structure and ground state.", "The gap in r²SCAN is typically 20 to 30% too narrow, by our tests.", "r²SCAN can choose the wrong magnetic order, or give one to a crystal that really has none."], "caution": "Some of these results are doubtful; see the notes after them.", "values": {"sites": {"Ca": {"Vzz_1e21_V_per_m2": -3.81, "asymmetry": 0.24, "isotope": "43Ca", "quadrupole_coupling_size_MHz": 3.75, "highest_NQR_line_MHz": 0.8}, "Gd": {"Vzz_1e21_V_per_m2": -15.2, "asymmetry": 0.4, "isotope": "155Gd", "quadrupole_coupling_size_MHz": 465, "highest_NQR_line_MHz": 239}, "B1": {"Vzz_1e21_V_per_m2": 2.68, "asymmetry": 0.11, "Vzz_axis": "at 88° to its shortest bond (to O)", "isotope": "11B", "quadrupole_coupling_size_MHz": 2.63, "highest_NQR_line_MHz": 1.32}, "B2": {"Vzz_1e21_V_per_m2": -0.45, "asymmetry": 0.71, "Vzz_axis": "at 18° to its shortest bond (to O)", "isotope": "11B", "quadrupole_coupling_size_MHz": 0.437, "highest_NQR_line_MHz": 0.236}, "B3": {"Vzz_1e21_V_per_m2": 0.36, "asymmetry": 0.3, "Vzz_axis": "at 52° to its shortest bond (to O)", "isotope": "11B", "quadrupole_coupling_size_MHz": 0.356, "highest_NQR_line_MHz": 0.181}, "B4": {"Vzz_1e21_V_per_m2": 0.7, "asymmetry": 0.32, "Vzz_axis": "towards a neighbouring O", "isotope": "11B", "quadrupole_coupling_size_MHz": 0.685, "highest_NQR_line_MHz": 0.348}, "B5": {"Vzz_1e21_V_per_m2": 2.46, "asymmetry": 0.41, "Vzz_axis": "at 90° to its shortest bond (to O)", "isotope": "11B", "quadrupole_coupling_size_MHz": 2.42, "highest_NQR_line_MHz": 1.24}, "O1": {"Vzz_1e21_V_per_m2": 9.51, "asymmetry": 0.42, "isotope": "17O", "quadrupole_coupling_size_MHz": 5.88, "highest_NQR_line_MHz": 1.71}, "O2": {"Vzz_1e21_V_per_m2": 8.24, "asymmetry": 0.72, "isotope": "17O", "quadrupole_coupling_size_MHz": 5.1, "highest_NQR_line_MHz": 1.41}, "O3": {"Vzz_1e21_V_per_m2": 7.72, "asymmetry": 0.91, "isotope": "17O", "quadrupole_coupling_size_MHz": 4.78, "highest_NQR_line_MHz": 1.28}, "O4": {"Vzz_1e21_V_per_m2": 7.34, "asymmetry": 0.46, "isotope": "17O", "quadrupole_coupling_size_MHz": 4.54, "highest_NQR_line_MHz": 1.31}, "O5": {"Vzz_1e21_V_per_m2": 6.84, "asymmetry": 0.7, "isotope": "17O", "quadrupole_coupling_size_MHz": 4.24, "highest_NQR_line_MHz": 1.18}, "O6": {"Vzz_1e21_V_per_m2": 8.64, "asymmetry": 0.13, "isotope": "17O", "quadrupole_coupling_size_MHz": 5.35, "highest_NQR_line_MHz": 1.6}, "O7": {"Vzz_1e21_V_per_m2": 8.41, "asymmetry": 0.34, "isotope": "17O", "quadrupole_coupling_size_MHz": 5.21, "highest_NQR_line_MHz": 1.53}, "O8": {"Vzz_1e21_V_per_m2": 7.7, "asymmetry": 0.79, "isotope": "17O", "quadrupole_coupling_size_MHz": 4.77, "highest_NQR_line_MHz": 1.31}, "O9": {"Vzz_1e21_V_per_m2": 5.68, "asymmetry": 0.73, "isotope": "17O", "quadrupole_coupling_size_MHz": 3.52, "highest_NQR_line_MHz": 0.972}, "O10": {"Vzz_1e21_V_per_m2": -9.22, "asymmetry": 0.65, "isotope": "17O", "quadrupole_coupling_size_MHz": 5.71, "highest_NQR_line_MHz": 1.6}}}, "structure": {"cell": {"a": 10.861, "b": 6.496, "c": 8.965, "beta": 91.96}, "sites": [["Ca", "2a", 0, 0.0066, 0], ["Gd", "4c", 0.1578, 0.1796, 0.643], ["B", "4c", 0.0433, 0.5103, 0.343], ["B", "4c", 0.0731, 0.8805, 0.3751], ["B", "4c", 0.1104, 0.7491, 0.7715], ["B", "4c", 0.1776, 0.203, 0.296], ["B", "4c", 0.2325, 0.2111, 0.026], ["O", "2b", 0, 0.9539, 0.5], ["O", "4c", 0.0097, 0.898, 0.7557], ["O", "4c", 0.0744, 0.3089, 0.3751], ["O", "4c", 0.0698, 0.5406, 0.7195], ["O", "4c", 0.1199, 0.6655, 0.3878], ["O", "4c", 0.1464, 0.1911, 0.1372], ["O", "4c", 0.1459, 0.7409, 0.9308], ["O", "4c", 0.1857, 0.0018, 0.3697], ["O", "4c", 0.1904, 0.1914, 0.8843], ["O", "4c", 0.211, 0.8217, 0.6809]], "relaxed_in": "r²SCAN", "starting_structure": "a guess, made by putting other elements into another crystal's structure, and relaxing or resizing it with learned potentials"}, "ground_state": {"method": "r²SCAN", "program": "dft", "energy_above_hull_meV_per_atom": 0, "magnetic_order": "ferromagnetic", "kind_of_order_is_decided_in_this_method": false}, "notes_on_the_results": {"notes": ["By Löwdin's projections, B1's p orbital along the axis of Vzz holds 0.50 electrons, and the two across it 0.63 each on average; B4's p orbital along the axis of Vzz holds 0.56 electrons, and the two across it 0.60 each on average; B5's p orbital along the axis of Vzz holds 0.53 electrons, and the two across it 0.62 each on average. These counts move charge from anions to cations, so they compare only between sites with like neighbours, and to about 0.03 electron. In our tests an imbalance of under 0.2 electron followed the gradient poorly.", "Where the asymmetry is near 1, Vzz's sign and axis say little.", "The remaining notes are on the crystal's structure and ground state.", "The magnetic order is undecided, since the lowest states are too close to rank with confidence."]}, "run_times": {"this_property": ["r²SCAN single point with electric field gradients (32 atoms, 144 k-points, spin-polarised): 2.2 min on 16 vCPUs (Intel Xeon).", "r²SCAN single point (32 atoms, 144 k-points, spin-polarised): 2.2 min on 16 vCPUs (Intel Xeon).", "Together these used 72 vCPU-minutes."]}}